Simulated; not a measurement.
{"formula": "Y3NiRh2", "space_group": "P4/mmm", "property": "electric field gradients and quadrupole couplings", "method": {"name": "r²SCAN", "program": "dft", "known_error": "In our tests on 74 crystals, 83 quadrupole couplings of various elements lay typically 10% from the measured ones, and within 25% four times in five, though small ones can be far off."}, "caution": "Some of these results are doubtful; see the notes after them.", "structure": {"cell": {"a": 3.386, "c": 10.304}, "sites": [["Y", "1a", 0, 0, 0], ["Y", "2g", 0, 0, 0.3356], ["Ni", "1d", 0.5, 0.5, 0.5], ["Rh", "2h", 0.5, 0.5, 0.1685]], "relaxed_in": "r²SCAN", "starting_structure": "a calculated one from the Alexandria database"}, "values": {"sites": null}, "ground_state": {"method": "r²SCAN", "program": "dft", "energy_above_hull_meV_per_atom": 24, "magnetic_order": "none"}, "notes_on_the_results": {"notes": ["The gradients are for atoms at rest. Vzz is the tensor's principal value of largest size, in 10²¹ V/m², and η its asymmetry. C_Q is the size of eQVzz/h, for ⁶¹Ni, which has spin 3/2 and Q = +162 mb (Stone, IAEA, INDC(NDS)-0833, 2021). A site's number counts its element's sites in the structure's order. None is given as a value, since a gradient at Ni didn't settle.", "The gradient at Ni didn't settle, since its Vzz of about +0.16 changes by 0.12 on a coarser mesh of k-points.", "Vzz at other sites: Y1 −1.87, Y2 −0.57, Rh +1.01.", "At another element's site that isn't called unsure, a coarser mesh of k-points may change the gradient by up to a quarter, or by 0.04 × 10²¹ V/m² where it is small."]}, "run_times": {"this_property": ["r²SCAN single point with electric field gradients (6 atoms, 3,380 k-points): 10 s on 16 vCPUs (AMD EPYC).", "r²SCAN single point with electric field gradients (6 atoms, 1,568 k-points): 24 s on 4 vCPUs (Intel Xeon).", "Together these used 4.3 vCPU-minutes."]}}